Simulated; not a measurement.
{"formula": "SrAu3Be", "space_group": "P4/nmm", "property": "optical response and colour of a metal", "method": {"name": "r²SCAN", "program": "dft", "known_error": "In our tests on 21 metals, its reflectance near 633 nm missed the measured one by 4 percentage points in the median, but by 19 to 28 in copper, TiN and AuAl₂, and in an earlier test by 38 in VN."}, "notes": ["The spectrum is that of independent particles, without local fields or spin–orbit coupling. The free electrons' damping isn't calculated, but taken as 0.1 eV. The transitions between bands are smeared by 0.1 eV, and their lifetimes, which would smooth peaks and dips, are left out.", "A reflectance is a flat surface's at normal incidence, and the colour is that of its mirror reflection in daylight. They and ε are means over polarisations. The film is free-standing and has that mean ε, and the sunlight is AM1.5G. The sphere is far smaller than the wavelength, and a value for a range is a mean over photon energy.", "r²SCAN puts the filled d bands of Au too high, so any transitions from them begin too low, in a true metal by some tenths of an eV.", "The lowest plasmon is taken as the first energy at which ε₁ rises through zero with an ε₂ under 2, or under 5 if that zero is sharp."], "values": {"unscreened_plasma_energy_of_free_electrons_eV": 5.5, "least_unscreened_plasma_energy_over_polarisations_eV": 4.77, "polarisation_of_plasmon_and_onset": "across c", "lowest_plasmon_eV": null, "interband_onset_eV": null, "reflectance_percent": {"450 nm": 60, "550 nm": 64, "633 nm": 64, "650 nm": 65}, "permittivity_at_633_nm": {"ε1": -9.5, "ε2": 19}, "interband_ε2": {"0.5 eV": 21, "0.75 eV": 19, "1 eV": 20, "1.25 eV": 20, "1.5 eV": 26, "2 eV": 18, "3 eV": 7.8, "5 eV": 3.9}, "plasmonic_quality_−ε1/ε2_at_633_nm": 0.5, "colour_CIELAB": {"L*": 84, "a*": -1, "b*": 3, "C*": 3}, "sunlight_absorbed_by_an_opaque_piece_percent": 35, "daylight_through_a_10_nm_film_percent": 26, "width_of_hyperbolic_range_eV": 0.0, "absorption_of_a_small_sphere_in_water_um2_per_um3": {"400 to 700 nm": 21, "700 to 1350 nm": 5.6}, "mean_interband_ε2_from_800_to_2500_nm": 21}, "structure": {"origin_choice": 2, "cell": {"a": 6.375, "c": 4.928}, "sites": [["Sr", "2a", 0.75, 0.25, 0], ["Au", "2c", 0.25, 0.25, 0.1341], ["Au", "4e", 0, 0, 0.5], ["Be", "2c", 0.25, 0.25, 0.6735]], "relaxed_in": "r²SCAN", "starting_structure": "a calculated one, made by putting other elements into a structure from the Materials Project or the Crystallography Open Database and relaxing it with the learned potential PET-OMat"}, "ground_state": {"method": "r²SCAN", "program": "dft", "energy_above_hull_meV_per_atom": 8, "magnetic_order": "none"}, "notes_on_the_results": {"notes": ["The free electrons' plasma energy is 5.50 eV (5.8 across c and 4.8 along c). The plasmon is given for light polarised across c, where the crystal conducts best. That polarisation's ε₁ first rises through zero at 5.09 eV, but with an ε₂ of 3.9 that is too damped to count as a plasmon. With such a loss a zero counts only if its width is under a fifth of its energy, and this one's width is more than that energy. That polarisation has no plasmon up to 23 eV.", "Up to 8 eV, the mean ε₂ of the transitions between bands has a local peak of 26 at 1.6 eV. For light polarised across c, the ε₂ of the transitions between bands is already over 1 at 0.3 eV, the lowest energy that is looked at, so no onset is given.", "Between 0.5 and 5 eV, a small sphere of it in water absorbs with its most prominent peak at 3.84 eV, where its cross-section for each volume is 89 μm² per μm³ and ε is −2.3 + 4.0i for the polarisation that absorbs most. The sphere's plasmon needs ε₁ near −3.5 and a small ε₂.", "From 5.62 eV to 6.43 eV, ε₁ is negative for one polarisation and positive for another, and that is the widest of several such stretches. But to count as hyperbolic it has to be larger in size than ε₂ in both, and no such range is 0.05 eV wide. Within that stretch it comes nearest at 6.37 eV, where ε is −0.16 + 3.4i across c and 0.21 + 4.1i along c."]}, "run_times": {"this_property": ["r²SCAN single point with independent-particle optics (10 atoms, 300 k-points, 150-point k-mesh for the optics, 139 bands, k·p interpolation between the k-points): 2.1 min on 4 vCPUs (Intel Xeon)."]}}